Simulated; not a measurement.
{"formula": "CuMoSbO6", "space_group": "P4_2nm", "property": "lattice thermal conductivity", "of": {"temperature_K": 300}, "method": {"name": "harmonic phonons by finite displacements in r²SCAN+U", "program": "Our DFT code for the forces and phonopy 4.13 for the interpolation, with our own scripts for the force constants and sums", "known_error": "In our tests of r²SCAN, 11 of 136 crystals with a measured structure had an imaginary mode, and in 7 crystals whose lowest mode was at 20i to 73i cm⁻¹, VASP's lay within 9 cm⁻¹ of it."}, "notes": ["The values leave out spin–orbit coupling.", "The remaining notes are on the crystal's structure and ground state.", "r²SCAN binds monovalent Cu in oxides too weakly against divalent Cu and the metal, by about 0.1 eV for each Cu atom in our test against measurement. So it makes Cu₂O unstable against CuO and Cu, though the real one is stable.", "The gap in r²SCAN+U may be too narrow, but a U on Mo or W can also open a gap in a crystal that is really a metal.", "r²SCAN+U can choose the wrong magnetic order, or give one to a crystal that really has none."], "caution": "Some of these results are doubtful; see the notes after them.", "structure": {"cell": {"a": 4.576, "c": 9.474}, "sites": [["Cu", "2a", 0, 0, 0], ["Mo", "2a", 0, 0, 0.3344], ["Sb", "2a", 0, 0, 0.6651], ["O", "4c", 0.1948, 0.1948, 0.4983], ["O", "4c", 0.1998, 0.1998, 0.1727], ["O", "4c", 0.2066, 0.2066, 0.8227]], "relaxed_in": "r²SCAN+U (U = 2.7 eV on Mo)", "starting_structure": "a calculated one from the Alexandria database"}, "values": {"conductivity_W_per_m_K": null}, "ground_state": {"method": "r²SCAN+U", "program": "our DFT code", "energy_above_hull_meV_per_atom": 13, "magnetic_order": "ferrimagnetic"}, "notes_on_the_results": {"notes": ["No conductivity was calculated, since the Boltzmann equation needs every phonon to be real.", "There are imaginary modes at 1 of the 6 wavevectors that were calculated. The lowest calculated mode is 34i cm⁻¹ at Z. It has 43% of its kinetic energy on O, 27% on Mo and 22% on Sb, and moves the atoms mostly perpendicular to c. O moves furthest. So the crystal would distort at 0 K, unless zero-point motion prevents it. Heat can make such a structure stable, which harmonic phonons can't show."]}, "run_times": {"this_property": ["Our DFT code, r²SCAN+U single point, 74 runs (spin-polarised): from 35 s (18 atoms, 512 k-points) to 7.4 min (36 atoms, 256 k-points) on 16 vCPUs, summing to 4.5 h.", "Our DFT code, PBEsol+U single point, 5 runs (18 atoms, spin-polarised): from 9 s (75 k-points) to 37 s (192 k-points) on 4 vCPUs, summing to 89 s.", "Our DFT code, PBEsol+U search for the lowest filling of the orbitals, 2 runs (18 atoms, 16 k-points, spin-polarised, light settings): 5 to 58 s each on 4 vCPUs.", "Our DFT code, PBEsol+U relaxation (18 atoms, 75 k-points, spin-polarised, 6 steps): 35 s on 4 vCPUs (Intel Xeon).", "Our DFT code, PBEsol+U single point with band energies (18 atoms, 192 k-points, bands at 60 k-points, spin-polarised): 17 s on 16 vCPUs (Intel Xeon).", "Our DFT code, PBEsol+U single point with band energies (18 atoms, 192 k-points, bands at 12 k-points, spin-polarised): 41 s on 4 vCPUs (Intel Xeon).", "Our DFT code, PBEsol+U DFPT permittivity and Born charges with their ground state (18 atoms, 72 k-points, further k-points of its own for the field's response, spin-polarised): 28 s on 16 vCPUs (AMD EPYC).", "phonopy, phonon spectrum and thermal properties from given force constants (18 atoms): 3 s on 4 vCPUs (AMD EPYC).", "phonopy, phonon density of states from given force constants (18 atoms): 2 s on 4 vCPUs (AMD EPYC).", "Together these used 73 vCPU-hours."]}}